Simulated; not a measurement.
{"formula": "MgNpO4", "space_group": "Cmmm", "property": "band gap", "method": {"name": "HSE06, without phonons or spin–orbit coupling", "program": "dft", "known_error": "We have no test on such magnets, and in our tests on four magnetic dioxides of actinides HSE06 missed the measured gap by 0.3 eV on average."}, "notes": ["Whether the gap is direct is judged in the zone of the magnetic cell, which is twice as large as the crystal's primitive cell and folds its bands.", "Spin–orbit coupling, which is left out, splits a partly filled f shell, and may change this gap markedly.", "The remaining notes are on the crystal's structure and ground state.", "A partly filled 5f shell has several states in r²SCAN, and a calculation can end in one that is up to 0.1 eV per atom above the lowest, with another gap and another ranking of the magnetic orders.", "The ground state's moments on neptunium are the spins alone, without the orbital moments that spin–orbit coupling brings. The real moments on neptunium, and their order, may be quite different, or they may vanish.", "r²SCAN puts the filled 5f levels of neptunium too high and the empty ones too low, so the real gap may be much wider than r²SCAN's, as it was by 1.5 to 2 eV in our tests of three dioxides.", "r²SCAN can choose the wrong magnetic order, or give one to a crystal that really has none."], "structure": {"cell": {"a": 6.486, "b": 6.642, "c": 3.44}, "sites": [["Mg", "2a", 0, 0, 0], ["Np", "2c", 0.5, 0, 0.5], ["O", "4h", 0.2036, 0, 0.5], ["O", "4i", 0, 0.3067, 0]], "relaxed_in": "r²SCAN", "starting_structure": "a calculated one, made by putting other elements into a structure from the Materials Project or the Crystallography Open Database and relaxing it with the learned potential PET-OMat"}, "values": {"band_gap_eV": 3.14, "gap_type": "indirect", "least_direct_gap_eV": 3.22, "band_gap_with_spin_orbit_eV": null}, "ground_state": {"method": "r²SCAN", "program": "dft", "energy_above_hull_meV_per_atom": 0, "band_gap_eV": 1.39, "band_gap_with_spin_orbit_eV": 1.13, "magnetic_order": "antiferromagnetic"}, "notes_on_the_results": {"notes": ["HSE06 with spin–orbit coupling isn't set up here for magnets. The change that the coupling makes in r²SCAN would leave a gap of 2.88 eV, but what it does to this partly filled shell there needn't hold in HSE06."]}, "run_times": {"this_property": ["HSE06 single point with band energies, 2 runs (12 atoms, 50 k-points, bands at 6 k-points, spin-polarised): 90 s to 1.9 min each on 16 vCPUs.", "PBEsol+U single point, 2 runs (12 atoms, 30 k-points, spin-polarised): 13 to 17 s each on 4 vCPUs.", "PBEsol+U search for the lowest filling of the orbitals (12 atoms, 30 k-points, spin-polarised, light settings): 8 s on 4 vCPUs (Intel Xeon 6975P-C).", "Together these used 57 vCPU-minutes."]}}